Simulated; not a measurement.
{"series": "5 layers of H-MoTe₂", "what_changes": "the stacking", "about": "These values are gathered from the members' own records, and the series may have further members that aren't given here. A pair of members is compared in the methods that have both. The methods disagree on it if two put it in opposite orders, each by more than any stated margin, and it's otherwise too close to tell if one is within that margin. Signs are counted likewise. A percentage is null where the mean size is within the margin. Agreement between methods doesn't show that they're right.", "quantities": [{"quantity": "the potential's step, in mV", "methods_and_checks": ["Plane-wave PAW DFT in VASP, for free-standing layers with static nuclei, each in its method's own structure. Any values in HSE06 or the RPA are instead single points on the r²SCAN+rVV10 structures. Each layer's type of structure is assumed, and it may never have been made in that form. A stacking's letters are its planes' sites from the bottom, with capitals for the anions and a space between layers. A step is the electrostatic potential in the vacuum above less that below. r²SCAN+rVV10's steps are 10% off measured ones in bilayers and 20% in thicker stacks, for BN and dichalcogenides. It puts MoS₂'s above those of WS₂, MoSe₂ and WSe₂, where the one study of all four puts it lowest. Binding energies and gaps weren't checked against measurements. "], "members": [{"member": "AbA BcB AbA BcB AbA", "r²SCAN+rVV10": 0.0, "LDA": 0.0, "HSE06-D3(BJ)": 0.0}, {"member": "AbA BcB AbA BcB CaC", "r²SCAN+rVV10": -105.8, "LDA": -139.8, "HSE06-D3(BJ)": -105.8}, {"member": "AbA BcB AbA CaC AbA", "r²SCAN+rVV10": 2.1, "LDA": -1.1, "HSE06-D3(BJ)": 2.2}, {"member": "AbA BcB CaC AbA BcB", "r²SCAN+rVV10": -212.7, "LDA": -278.4, "HSE06-D3(BJ)": -212.7}, {"member": "AbA BcB CaC AbA CaC", "r²SCAN+rVV10": -107.5, "LDA": -138.7, "HSE06-D3(BJ)": -107.6}, {"member": "AbA BcB CaC BcB AbA", "r²SCAN+rVV10": 0.0, "LDA": 0.0, "HSE06-D3(BJ)": 0.0}, {"member": "AbA BcB CaC BcB CaC", "r²SCAN+rVV10": -105.7, "LDA": -139.8, "HSE06-D3(BJ)": -105.7}, {"member": "AbA CaC AbA BcB CaC", "r²SCAN+rVV10": -108.0, "LDA": -138.6, "HSE06-D3(BJ)": -108.1}, {"member": "AbA CaC AbA CaC AbA", "r²SCAN+rVV10": 0.0, "LDA": 0.0, "HSE06-D3(BJ)": 0.0}, {"member": "AbA CaC BcB CaC AbA", "r²SCAN+rVV10": 0.0, "LDA": 0.0, "HSE06-D3(BJ)": 0.0}], "agreement": {"margin": 2.0, "all methods": {"on_each_member's_sign": {"agree": 5, "disagree": 0, "too_close_to_tell": 5}, "on_each_pair's_order": {"agree": 29, "disagree": 0, "too_close_to_tell": 16}}, "LDA against r²SCAN+rVV10": {"on_each_member's_sign": {"agree": 5, "disagree": 0, "too_close_to_tell": 5}, "on_each_pair's_order": {"agree": 29, "disagree": 0, "too_close_to_tell": 16}, "mean_difference": -19.9, "mean_absolute_difference_as_percent_of_the_mean_size": 31.0, "mean_absolute_difference_in_changes_between_members_as_percent_of_their_mean_size": 30.7}, "HSE06-D3(BJ) against r²SCAN+rVV10": {"on_each_member's_sign": {"agree": 6, "disagree": 0, "too_close_to_tell": 4}, "on_each_pair's_order": {"agree": 35, "disagree": 0, "too_close_to_tell": 10}, "mean_difference": -0.01, "mean_absolute_difference_as_percent_of_the_mean_size": 0.0, "mean_absolute_difference_in_changes_between_members_as_percent_of_their_mean_size": 0.1}}}, {"quantity": "the binding energy per interface, in meV/Å²"}, {"quantity": "the gap, in eV", "methods_and_checks": ["Plane-wave PAW DFT in VASP, for free-standing layers with static nuclei, each in its method's own structure. Any values in HSE06 or the RPA are instead single points on the r²SCAN+rVV10 structures. Each layer's type of structure is assumed, and it may never have been made in that form. A stacking's letters are its planes' sites from the bottom, with capitals for the anions and a space between layers. A step is the electrostatic potential in the vacuum above less that below. r²SCAN+rVV10's steps are 10% off measured ones in bilayers and 20% in thicker stacks, for BN and dichalcogenides. It puts MoS₂'s above those of WS₂, MoSe₂ and WSe₂, where the one study of all four puts it lowest. Binding energies and gaps weren't checked against measurements. "], "members": [{"member": "AbA BcB AbA BcB AbA", "r²SCAN+rVV10": 1.003, "LDA": 0.776, "HSE06": 1.336}, {"member": "AbA BcB AbA BcB CaC", "r²SCAN+rVV10": 0.995, "LDA": 0.757, "HSE06": 1.328}, {"member": "AbA BcB AbA CaC AbA", "r²SCAN+rVV10": 0.982, "LDA": 0.742, "HSE06": 1.317}, {"member": "AbA BcB CaC AbA BcB", "r²SCAN+rVV10": 0.947, "LDA": 0.682, "HSE06": 1.278}, {"member": "AbA BcB CaC AbA CaC", "r²SCAN+rVV10": 0.965, "LDA": 0.716, "HSE06": 1.3}, {"member": "AbA BcB CaC BcB AbA", "r²SCAN+rVV10": 0.992, "LDA": 0.76, "HSE06": 1.326}, {"member": "AbA BcB CaC BcB CaC", "r²SCAN+rVV10": 0.993, "LDA": 0.765, "HSE06": 1.327}, {"member": "AbA CaC AbA BcB CaC", "r²SCAN+rVV10": 0.963, "LDA": 0.708, "HSE06": 1.294}, {"member": "AbA CaC AbA CaC AbA", "r²SCAN+rVV10": 1.003, "LDA": 0.778, "HSE06": 1.336}, {"member": "AbA CaC BcB CaC AbA", "r²SCAN+rVV10": 0.997, "LDA": 0.762, "HSE06": 1.33}], "agreement": {"margin": 0.01, "all methods": {"on_each_member's_sign": {"agree": 10, "disagree": 0}, "on_each_pair's_order": {"agree": 23, "disagree": 1, "too_close_to_tell": 21}}, "LDA against r²SCAN+rVV10": {"on_each_member's_sign": {"agree": 10, "disagree": 0}, "on_each_pair's_order": {"agree": 30, "disagree": 0, "too_close_to_tell": 15}, "mean_difference": -0.239, "mean_absolute_difference_as_percent_of_the_mean_size": 24.3, "mean_absolute_difference_in_changes_between_members_as_percent_of_their_mean_size": 69.9}, "HSE06 against r²SCAN+rVV10": {"on_each_member's_sign": {"agree": 10, "disagree": 0}, "on_each_pair's_order": {"agree": 27, "disagree": 0, "too_close_to_tell": 18}, "mean_difference": 0.333, "mean_absolute_difference_as_percent_of_the_mean_size": 33.9, "mean_absolute_difference_in_changes_between_members_as_percent_of_their_mean_size": 7.3}}}]}